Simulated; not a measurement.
{"material": "amorphous Ti₀.₈Tm₀.₂O₁.₉ on 4H-SiC", "family": "amorphous insulators on GaN and silicon carbide", "design": {"channel": "4H-SiC", "host": "Ti", "guest": "Tm", "share": 0.2, "nitrogen": 0}, "what": "one cell of amorphous Ti₀.₈Tm₀.₂O₁.₉", "formula": "Ti32Tm8O76", "method": "Quenched from the melt with the learned potential PET-MAD, which also gave the vibrations, and relaxed with its cell in r²SCAN (our DFT code). The gap with vibrations is from one snapshot, so its difference from the gap at rest is noisy. A gap is at Γ. It passes over one filled level for every 20 anions, and up to as many empty ones that are spread over fewer than ten atoms. The number of empty levels that are passed over is 0 in r²SCAN, 0 in HSE06, and in dielectric-dependent PBE0 0 at rest and 2 in the snapshot. So those four gaps may not all end on the same level. With no empty level passed over in each, and the same filled ones, the gaps would be 3.33, 4.54, 4.93 and 4.73 eV. Our DFT code is version 0.2.0, and VASP is version 6.6.1, in our patched build r10. PET-MAD gives forces in two ways, as the gradient of its energy and by a quicker direct prediction, which needn't agree with it. This cell was quenched with the gradient, and the glasses in the method's own check against measurements with the direct forces. The optical permittivity is from r²SCAN in VASP.", "check_against_measurements": {"summary": "Barriers for holes were compared with 18 photoemission values from three groups, mostly of simple oxides on GaN. A change of insulator within one group's values was 0.63 eV off, against 1.03 eV for predicting no change, but among the metal oxides alone it was hardly better than predicting no change. Barriers for electrons failed the same check (1.6 eV off, no better than no change), and oxynitrides, the interface's own dipole and the other properties are unchecked.", "properties": {"barrier for holes": {"bar": "missed, with an error in a change of 0.63 eV, where 0.5 was allowed and predicting no change gives 1.03", "least_change_taken_as_resolved": "0.65 eV"}}, "failed": {"barrier for electrons": "an error in a change of 1.63 eV, against a bar of 0.50 and 1.60 for predicting no change"}}, "known_limit": "Against 12 measured cases on GaN and SiC, ten of this method's conduction edges were within about 0.8 eV, as often high as low. MgO's was about 3 eV too low, and that of an oxide of Al and Ti 1.5 eV too high. So a change in the barrier for electrons between insulators was no better than predicting none. Where our DFT code holds a lanthanide's 4f shell in the core, it uses pslibrary's PAW files with an added f projector. That projector was set by agreement with VASP, so a repeat in VASP isn't wholly independent.", "caveats": ["The learned potential treated Tm as Lu. DFT has Tm with its 4f shell in the core, so the edges leave out any 4f levels.", "By our own rule, a cell is partly crystallised if its cations' strongest Bragg peak is over half a perfect crystal's. Glassy ones have 0.15 to 0.4 of it, and some lie between.", "The hybrid's gaps of these glasses can miss those of real films by about 2 eV either way. Silica's is 9.9 eV against a measured 8.9 (Afanas'ev and Stesmans, 2000), and MgO's barriers on GaN are 2.3 eV for holes and 0.1 for electrons, against a measured 1.2 and 2.8 (Supardan and colleagues, 2019)."], "quench_ps": 14.1, "partly_crystallised": false, "density_g_cm3": 4.494, "optical_permittivity_zz": 4.751, "gap_ev": {"r2scan": 3.334, "hse06": 4.544, "dielectric_dependent_pbe0": 4.929, "dielectric_dependent_pbe0_with_vibrations": 4.928}, "cations": {"Ti": {"anions_around": 5.312, "median_bond_angstrom": 1.913}, "Tm": {"anions_around": 7.0, "median_bond_angstrom": 2.27}}, "largest_force_left_ev_angstrom": 0.026, "structure_from_learned_potential": {"lattice_angstrom": [[11.562, 0.0, 0.0], [0.0, 11.562, 0.0], [0.0, 0.0, 11.562]], "sites_fractional": [["O", 0.3727, 0.0122, 0.845], ["O", 0.7018, 0.2651, 0.1295], ["O", 0.4087, 0.7706, 0.8089], ["O", 0.0988, 0.6299, 0.5985], ["O", 0.383, 0.2848, 0.7375], ["O", 0.4187, 0.6662, 0.0417], ["O", 0.6392, 0.6048, 0.7313], ["Tm", 0.1016, 0.1579, 0.3822], ["O", 0.7928, 0.7842, 0.6842], ["O", 0.4863, 0.1886, 0.2868], ["O", 0.7563, 0.1075, 0.3442], ["O", 0.6101, 0.9801, 0.2334], ["O", 0.263, 0.8614, 0.9957], ["O", 0.6088, 0.3542, 0.9231], ["Ti", 0.5411, 0.0284, 0.8803], ["O", 0.0523, 0.51, 0.8194], ["Ti", 0.244, 0.0146, 0.9618], ["Ti", 0.0515, 0.8658, 0.8035], ["O", 0.7022, 0.5003, 0.5226], ["O", 0.4335, 0.8976, 0.6344], ["O", 0.1597, 0.9813, 0.8295], ["Tm", 0.6328, 0.8232, 0.3606], ["Tm", 0.5652, 0.3632, 0.2269], ["Ti", 0.955, 0.2907, 0.5817], ["Ti", 0.7887, 0.1082, 0.5221], ["O", 0.8199, 0.2653, 0.8991], ["Ti", 0.329, 0.725, 0.9378], ["O", 0.6178, 0.168, 0.5019], ["O", 0.7156, 0.065, 0.9196], ["Ti", 0.2798, 0.9024, 0.2894], ["Ti", 0.7759, 0.9789, 0.8018], ["Ti", 0.8654, 0.8363, 0.5558], ["O", 0.1181, 0.5236, 0.3831], ["O", 0.0057, 0.3716, 0.9811], ["O", 0.6103, 0.764, 0.1663], ["O", 0.1034, 0.3099, 0.5058], ["Ti", 0.9496, 0.0161, 0.034], ["O", 0.5309, 0.156, 0.9737], ["O", 0.8236, 0.8121, 0.3032], ["O", 0.3994, 0.8081, 0.2207], ["Tm", 0.57, 0.7704, 0.6919], ["O", 0.0953, 0.0701, 0.032], ["Ti", 0.163, 0.591, 0.7446], ["O", 0.2412, 0.4768, 0.658], ["O", 0.2992, 0.5835, 0.2351], ["Ti", 0.6598, 0.3537, 0.4838], ["O", 0.946, 0.1384, 0.5035], ["O", 0.7931, 0.2794, 0.5613], ["O", 0.0071, 0.7539, 0.9034], ["Ti", 0.4874, 0.2032, 0.641], ["Ti", 0.4101, 0.4427, 0.6835], ["Ti", 0.9799, 0.7186, 0.0596], ["Ti", 0.8696, 0.6673, 0.333], ["O", 0.3025, 0.1578, 0.0139], ["O", 0.9947, 0.8723, 0.6578], ["O", 0.5398, 0.3562, 0.6113], ["O", 0.5372, 0.4303, 0.3988], ["Ti", 0.1348, 0.4807, 0.9746], ["O", 0.4467, 0.5737, 0.5872], ["O", 0.6519, 0.6001, 0.9693], ["Ti", 0.438, 0.6452, 0.2032], ["Ti", 0.9186, 0.3701, 0.8457], ["O", 0.8452, 0.6529, 0.0656], ["O", 0.8858, 0.1412, 0.0993], ["O", 0.2427, 0.5995, 0.8847], ["O", 0.9624, 0.2649, 0.2741], ["Ti", 0.6858, 0.6352, 0.1238], ["Ti", 0.8142, 0.2179, 0.2482], ["O", 0.6268, 0.7247, 0.5194], ["O", 0.5587, 0.1163, 0.7428], ["O", 0.1455, 0.8545, 0.2376], ["O", 0.1258, 0.4304, 0.1514], ["O", 0.2308, 0.9562, 0.6134], ["Tm", 0.0622, 0.2518, 0.1156], ["O", 0.5098, 0.6671, 0.3498], ["Ti", 0.5546, 0.5813, 0.4754], ["O", 0.6357, 0.906, 0.7976], ["Tm", 0.1437, 0.8038, 0.5444], ["O", 0.8707, 0.6826, 0.495], ["O", 0.0026, 0.673, 0.2443], ["Tm", 0.8065, 0.587, 0.6471], ["O", 0.7539, 0.5882, 0.2702], ["O", 0.7247, 0.3267, 0.3355], ["O", 0.5585, 0.5362, 0.1643], ["O", 0.5024, 0.9623, 0.4209], ["O", 0.2496, 0.0355, 0.3839], ["Ti", 0.1424, 0.563, 0.2249], ["O", 0.9544, 0.4565, 0.5722], ["O", 0.802, 0.4746, 0.8032], ["Ti", 0.3491, 0.1828, 0.1705], ["O", 0.762, 0.94, 0.4931], ["Ti", 0.3548, 0.9828, 0.5091], ["O", 0.2437, 0.3838, 0.9533], ["O", 0.0026, 0.0358, 0.2792], ["O", 0.9237, 0.9651, 0.8795], ["O", 0.5166, 0.9144, 0.9934], ["O", 0.2074, 0.2128, 0.2316], ["Ti", 0.6388, 0.5058, 0.8535], ["Ti", 0.5784, 0.0885, 0.3588], ["Ti", 0.9916, 0.8876, 0.2827], ["Ti", 0.6874, 0.2261, 0.9758], ["O", 0.3696, 0.0132, 0.1766], ["Ti", 0.4992, 0.9121, 0.1429], ["O", 0.4177, 0.3176, 0.1219], ["O", 0.2927, 0.8291, 0.4312], ["O", 0.4633, 0.4822, 0.8208], ["O", 0.3847, 0.1316, 0.5464], ["O", 0.9834, 0.2799, 0.7318], ["O", 0.1879, 0.7742, 0.743], ["Tm", 0.4129, 0.3087, 0.93], ["Ti", 0.1087, 0.4754, 0.5269], ["O", 0.7985, 0.0638, 0.6767], ["O", 0.0046, 0.8581, 0.4396], ["Ti", 0.3156, 0.8989, 0.7422], ["O", 0.9484, 0.8746, 0.11], ["O", 0.1161, 0.6268, 0.0669]]}, "structure_after_r2scan": {"lattice_angstrom": [[11.142, 0.111, 0.3], [0.111, 11.649, -0.2], [0.3, -0.2, 11.684]], "sites_fractional": [["O", 0.3646, 0.0003, 0.8531], ["O", 0.7168, 0.2869, 0.1316], ["O", 0.3939, 0.769, 0.8216], ["O", 0.0515, 0.6261, 0.6162], ["O", 0.3496, 0.3121, 0.7336], ["O", 0.4154, 0.6736, 0.0458], ["O", 0.6554, 0.6079, 0.7486], ["Tm", 0.1015, 0.1649, 0.3625], ["O", 0.7773, 0.8048, 0.6913], ["O", 0.4948, 0.1923, 0.2845], ["O", 0.7565, 0.1095, 0.3472], ["O", 0.6187, 0.9762, 0.2365], ["O", 0.2487, 0.8626, 0.007], ["O", 0.6253, 0.3382, 0.9222], ["Ti", 0.5365, 0.0328, 0.8923], ["O", 0.0504, 0.5029, 0.824], ["Ti", 0.2328, 0.0098, 0.965], ["Ti", 0.038, 0.8603, 0.7975], ["O", 0.7034, 0.5039, 0.5291], ["O", 0.4229, 0.8832, 0.6316], ["O", 0.1495, 0.9663, 0.8342], ["Tm", 0.6209, 0.8242, 0.3632], ["Tm", 0.5684, 0.3675, 0.2354], ["Ti", 0.9563, 0.2881, 0.5786], ["Ti", 0.7826, 0.114, 0.5148], ["O", 0.8466, 0.2475, 0.9104], ["Ti", 0.3101, 0.7161, 0.9525], ["O", 0.6076, 0.172, 0.5086], ["O", 0.7069, 0.0697, 0.8929], ["Ti", 0.2862, 0.9109, 0.2928], ["Ti", 0.7659, 0.9647, 0.7755], ["Ti", 0.8523, 0.8415, 0.5479], ["O", 0.1091, 0.5543, 0.3887], ["O", 0.0145, 0.3766, 0.9816], ["O", 0.6239, 0.7548, 0.162], ["O", 0.1039, 0.3192, 0.4857], ["Ti", 0.9298, 0.0091, 0.0275], ["O", 0.5324, 0.148, 0.0114], ["O", 0.8206, 0.8042, 0.3019], ["O", 0.4206, 0.8149, 0.2339], ["Tm", 0.564, 0.7633, 0.699], ["O", 0.0737, 0.0799, 0.0256], ["Ti", 0.1489, 0.5954, 0.7407], ["O", 0.232, 0.4955, 0.6339], ["O", 0.3107, 0.5859, 0.242], ["Ti", 0.6587, 0.3578, 0.4874], ["O", 0.9476, 0.1454, 0.4913], ["O", 0.787, 0.2772, 0.5708], ["O", 0.0208, 0.7422, 0.896], ["Ti", 0.4656, 0.2155, 0.6534], ["Ti", 0.4077, 0.4566, 0.6965], ["Ti", 0.9987, 0.7226, 0.0543], ["Ti", 0.8785, 0.666, 0.3328], ["O", 0.2905, 0.1578, 0.0155], ["O", 0.9849, 0.8686, 0.653], ["O", 0.5303, 0.3636, 0.6196], ["O", 0.5337, 0.4354, 0.4107], ["Ti", 0.1414, 0.4865, 0.9679], ["O", 0.4546, 0.5919, 0.6103], ["O", 0.6729, 0.5781, 0.9771], ["Ti", 0.4517, 0.65, 0.2051], ["Ti", 0.9322, 0.3604, 0.8461], ["O", 0.8701, 0.6434, 0.0607], ["O", 0.8215, 0.1004, 0.1008], ["O", 0.2531, 0.585, 0.8633], ["O", 0.9729, 0.2513, 0.2335], ["Ti", 0.7063, 0.6246, 0.1243], ["Ti", 0.8187, 0.2123, 0.236], ["O", 0.6273, 0.7297, 0.523], ["O", 0.5122, 0.1638, 0.7861], ["O", 0.1534, 0.8623, 0.2357], ["O", 0.1234, 0.4468, 0.1533], ["O", 0.2137, 0.9475, 0.618], ["Tm", 0.1194, 0.2628, 0.0865], ["O", 0.5135, 0.6647, 0.3555], ["Ti", 0.5571, 0.5879, 0.4838], ["O", 0.6054, 0.9326, 0.7701], ["Tm", 0.1357, 0.7922, 0.5412], ["O", 0.8625, 0.6864, 0.4945], ["O", 0.014, 0.6851, 0.2325], ["Tm", 0.8243, 0.585, 0.6484], ["O", 0.773, 0.5775, 0.2669], ["O", 0.7284, 0.3233, 0.3429], ["O", 0.5672, 0.5355, 0.1681], ["O", 0.4963, 0.97, 0.4239], ["O", 0.2488, 0.0419, 0.3895], ["Ti", 0.1503, 0.5748, 0.2265], ["O", 0.9427, 0.4489, 0.565], ["O", 0.8103, 0.453, 0.7935], ["Ti", 0.3754, 0.1815, 0.1602], ["O", 0.75, 0.9413, 0.4839], ["Ti", 0.3395, 0.981, 0.5186], ["O", 0.2481, 0.3768, 0.9655], ["O", 0.9923, 0.0339, 0.281], ["O", 0.9047, 0.9473, 0.8775], ["O", 0.5374, 0.9104, 0.9889], ["O", 0.2296, 0.2189, 0.2293], ["Ti", 0.6499, 0.4945, 0.8544], ["Ti", 0.5798, 0.0901, 0.3613], ["Ti", 0.9896, 0.8878, 0.2797], ["Ti", 0.7025, 0.217, 0.9841], ["O", 0.379, 0.0103, 0.1734], ["Ti", 0.5153, 0.911, 0.1404], ["O", 0.4277, 0.3211, 0.118], ["O", 0.2894, 0.8339, 0.4294], ["O", 0.4756, 0.4724, 0.8322], ["O", 0.3701, 0.1258, 0.5728], ["O", 0.0008, 0.2773, 0.7222], ["O", 0.1834, 0.7638, 0.7272], ["Tm", 0.4287, 0.2983, 0.9228], ["Ti", 0.1024, 0.4806, 0.5211], ["O", 0.8032, 0.0541, 0.6612], ["O", 0.9985, 0.855, 0.436], ["Ti", 0.307, 0.8873, 0.7456], ["O", 0.9529, 0.8744, 0.1054], ["O", 0.1522, 0.638, 0.0566]]}, "run_times": ["r²SCAN and HSE06 on the channel's crystal in our DFT code (8 atoms): 8 s on 16 vCPUs (Intel Xeon).", "melt and quench of the insulator on the channel with PET-MAD, 10 runs (267 atoms): 1,187 to 3,326 s each on 16 vCPUs (AMD EPYC, Intel Xeon).", "r²SCAN relaxation of the stack in our DFT code, 10 runs (363 atoms): 190 to 526 s each on 16 vCPUs (AMD EPYC, Intel Xeon).", "melt, quench and vibrations of the glass with PET-MAD, on its energy's gradient, 6 runs (116 atoms): 3,119 to 3,314 s each on 4 vCPUs (AMD EPYC).", "r²SCAN relaxation of the glass in our DFT code, 6 runs (116 atoms): 246 to 430 s each on 16 vCPUs (AMD EPYC).", "levels of the glass in our DFT code, once with HSE06 and twice with dielectric-dependent PBE0, 6 runs (116 atoms): 364 to 676 s each on 16 vCPUs (AMD EPYC, Intel Xeon)."]}